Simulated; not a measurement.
{"formula": "SrPuNi2P2", "space_group": "P-3m1", "property": "magnetic ground state among collinear orders", "method": {"name": "r²SCAN", "program": "dft", "known_error": "On compounds of Ce, Yb and the actinides in our tests, it told rightly whether a magnet has a net moment or is an antiferromagnet in 29 of 41, and gave moments to 30 of 43 that have no magnetic order."}, "notes": ["The moments are spins alone, and a site's is that within a sphere whose radius is about 0.4 of its atom's shortest bond.", "The values with spin–orbit coupling rest on a further run, with no atom moved and the spins started along c. All the others leave it out. A small change in an actinide's spin doesn't show that the coupling matters little.", "The polarisation is averaged over about 0.1 eV.", "Moments that are too large can reverse the polarisation's sign, as they do in iron.", "A partly filled 5f shell has several states in r²SCAN, and a calculation can end in one that is up to 0.1 eV per atom above the lowest, with another gap and another ranking of the magnetic orders. In our tests, r²SCAN's volumes for metals with moments on plutonium ran from 6% too small to 10% too large.", "The moments on plutonium are the spins alone, without the orbital moment, which opposes the spin and is usually as large or larger. The real moments on plutonium, and their order, may be quite different, and in many such metals they vanish. With five 5f electrons plutonium's real moment is about 1 μB at most, and with six it is zero, so a larger spin here doesn't mean a larger real moment.", "In our tests r²SCAN made most magnetic metals' net moments too large, a few by over half. A weak moment can be several times too large, and even a large one may not be real.", "DFT can miss strong correlation in the 5f bands of plutonium, so the real states at the Fermi level may be quite different."], "caution": "Some of these results are doubtful; see the notes after them.", "structure": {"cell": {"a": 3.926, "c": 8.305}, "sites": [["Sr", "1a", 0, 0, 0], ["Pu", "1b", 0, 0, 0.5], ["Ni", "2d", "1/3", "2/3", 0.2722], ["P", "2d", "1/3", "2/3", 0.7331]], "relaxed_in": "r²SCAN", "starting_structure": "a calculated one from the Alexandria database"}, "values": {"magnetic_order": "ferromagnetic", "kind_of_order_is_decided_in_this_method": true, "net_moment_μB_per_formula_unit": 4.72, "magnetisation_T": 0.5, "site_moments_μB": {"Pu": 4.65, "Ni": -0.16, "P": -0.05}, "spin_polarisation_at_fermi_level_percent": 72, "with_spin_orbit": {"sizes_of_spin_moments_μB": {"Pu": 4.38, "Ni": 0.16}, "net_spin_moment_μB_per_formula_unit": 4.43}, "without_it_on_the_same_k_points": {"sizes_of_spin_moments_μB": {"Pu": 4.64, "Ni": 0.16}, "net_spin_moment_μB_per_formula_unit": 4.71}, "list_of_orders": [{"order": "parallel spins", "energy_meV_per_magnetic_atom": 0}, {"order": "spins opposed in none of the Pu–Pu pairs at 3.93 Å, none at 6.80 Å and all at 8.31 Å", "energy_meV_per_magnetic_atom": 4.2}, {"order": "spins opposed in 2/3 of the Pu–Pu pairs at 3.93 Å, 2/3 at 6.80 Å and none at 8.31 Å", "energy_meV_per_magnetic_atom": 16.2}, {"order": "spins opposed in 2/3 of the Pu–Pu pairs at 3.93 Å, 2/3 at 6.80 Å and half at 8.31 Å", "energy_meV_per_magnetic_atom": 18.0}]}, "ground_state": {"method": "r²SCAN", "program": "dft", "energy_above_hull_meV_per_atom": 14}, "notes_on_the_results": {"notes": ["By their coarse meshes of k-points, the list's energies can be several meV off.", "This is the lowest state found from six collinear starts. The list's distances and energies, per Pu, are from rougher runs with fewer k-points, on the structure relaxed from parallel spins. With the full k-points, and relaxed only where that promised a gain, the best other state lies 4.5 meV per Pu higher. The list leaves out further states, from +19.2 up."]}}